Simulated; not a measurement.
{"material": "amorphous B₃₉Si₃₇Ge₂₄ oxide", "family": "silicate glasses and oxynitrides", "design": {"base": "Si", "second": "B", "second_percent": 39, "third": "Ge", "third_percent": 24, "fourth": null, "fourth_percent": 0, "nitrogen": 0}, "nominal_atomic_percent": {"B": 13.9, "Ge": 8.56, "O": 64.35, "Si": 13.19}, "method": "One cell of this glass, which learned potentials quenched from the melt and DFT then relaxed. One cell's values scatter about the glass's. Springs kept the hot anions from pairing. So fast a quench leaves more disorder than a real glass has, and the composition may really crystallise or unmix. VASP then calculated the cells in r²SCAN+rVV10 at one k-point, without spin. A cell counts as relaxed if no force is over 0.15 eV/Å. A learned potential proposes how the ions follow a strain or a field, and directions in which it slides are pinned. That can leave one cell's modulus a fifth too high. The moduli are Voigt's averages, an upper bound. Neighbours are counted within 1.32 times the cation's usual distance to its three nearest anions, and their means are over the cations. The mean bond length averages each kind of bond's median. The formation energy is from the elements' crystals and molecules, whose runs had their own cutoff and k-meshes, with no correction. The electrons' responses are plain r²SCAN's. The spectrum is of independent electrons on a finer mesh, with the empty bands raised by HSE06's shift. Tauc's line is fitted where α is 30,000 to 200,000 per cm, and no gap is given where it ends well below the cells' lowest transitions. The index is at 633 nm, from ε∞ in a finite field, with that spectrum's dispersion.", "check_against_measurements": {"summary": "Against measurements on dense films and bulk glasses of oxides and oxynitrides, this method's mean error, and its root-mean-square error in a change, were: density 1% low and 5% (45 cases); Young's modulus 18% low and 21% (29 cases); index 1% high and 3% (34 cases); dielectric constant κ 3% low and 37% (76 cases); Tauc gap 13% low and 23% (31 cases, and 1 with no value). Over amorphous materials of all sorts, they were 1% high and 2% for 50 bond lengths, and 1% high and 13% for 53 coordination numbers. No formation energy or thermal conductivity was compared.", "properties": {"density": {"bar": "met", "least_change_taken_as_resolved": "12%"}, "Young's modulus": {"bar": "missed, with an error in a change of 21% (23% among films), against a bar of 11% and 64% for predicting no change", "least_change_taken_as_resolved": "26%"}, "refractive index": {"bar": "missed, with an error in a change of 4.1% among films, against a bar of 3.5% and 19% for predicting no change", "least_change_taken_as_resolved": "7%"}, "dielectric constant κ": {"bar": "missed, with an error in a change of 37% (45% among films), against a bar of 15% and 90% for predicting no change", "least_change_taken_as_resolved": "57%"}, "Tauc gap": {"bar": "missed, with an error in a change of 23%, against a bar of 9% and 39% for predicting no change", "least_change_taken_as_resolved": "26%"}, "mean bond length": {"bar": "missed, with an error in a change of 2.7% among films, against a bar of 2% and 22% for predicting no change", "least_change_taken_as_resolved": "4%"}, "mean coordination number": {"bar": "missed, with an error in a change of 13% (15% among films), against a bar of 10% and 69% for predicting no change", "least_change_taken_as_resolved": "17%"}}}, "atoms_in_the_cell": {"B": 14, "Ge": 8, "O": 65, "Si": 14}, "density_g_per_cm3": 2.307, "youngs_modulus_gpa": 36.699, "mean_coordination": 3.611, "mean_bond_length_angstrom": 1.57, "formation_energy_ev_per_atom": -2.519, "static_dielectric_constant": 3.756, "refractive_index": 1.467, "bulk_modulus_gpa": 25.648, "shear_modulus_gpa": 14.545, "electronic_dielectric_constant": 2.126, "hse06_gap_between_levels_at_gamma_ev": 6.572, "failures": [], "structure_from_the_learned_potential": {"cubic_cell_side_angstrom": 11.626, "positions_angstrom": {"B": [[5.158, 3.241, 8.485], [3.599, 11.084, 9.487], [2.551, 3.441, 4.318], [6.743, 7.765, 9.204], [0.786, 1.747, 7.624], [1.618, 10.041, 5.053], [3.477, 11.198, 6.081], [7.072, 6.759, 7.167], [1.381, 2.242, 2.645], [10.532, 8.502, 8.794], [8.97, 7.057, 5.554], [3.397, 5.914, 1.026], [7.018, 8.806, 3.701], [10.4, 10.404, 10.246]], "Ge": [[11.118, 0.491, 2.753], [0.76, 6.521, 1.838], [8.974, 4.2, 5.26], [6.143, 10.658, 5.868], [5.766, 6.84, 2.13], [8.01, 8.679, 1.127], [1.132, 9.683, 2.41], [7.678, 1.48, 4.773]], "O": [[10.605, 7.453, 9.652], [8.156, 4.368, 9.31], [7.495, 10.196, 0.504], [9.93, 9.679, 9.188], [2.171, 10.774, 6.071], [3.949, 5.282, 11.566], [1.549, 4.368, 4.485], [7.448, 6.816, 9.87], [4.073, 6.904, 1.7], [7.728, 3.151, 1.846], [3.974, 3.035, 7.85], [6.292, 0.728, 5.458], [1.649, 2.278, 6.713], [7.675, 3.228, 4.6], [9.964, 7.927, 5.23], [7.004, 4.841, 11.594], [3.806, 0.843, 6.422], [4.444, 10.273, 5.8], [11.354, 5.648, 2.937], [2.564, 2.568, 3.251], [5.142, 3.714, 9.768], [2.056, 10.272, 3.778], [5.2, 3.188, 0.729], [9.522, 8.274, 0.378], [6.002, 7.879, 3.53], [8.804, 5.888, 4.861], [9.898, 1.427, 1.941], [0.35, 3.138, 2.567], [11.199, 0.687, 4.499], [6.368, 3.042, 7.852], [9.585, 11.295, 10.866], [0.622, 9.146, 5.304], [1.058, 1.916, 8.97], [7.07, 11.507, 9.846], [1.926, 10.002, 0.902], [7.024, 9.656, 4.761], [9.409, 5.73, 11.201], [2.156, 5.543, 1.455], [3.443, 0.819, 9.45], [9.006, 1.138, 5.85], [6.899, 5.419, 7.122], [11.293, 1.081, 7.189], [8.095, 7.422, 6.55], [6.856, 10.417, 7.436], [10.211, 10.493, 6.177], [1.518, 0.701, 11.211], [6.245, 7.521, 7.953], [1.095, 7.98, 2.679], [3.517, 3.282, 5.269], [0.064, 10.194, 10.647], [6.102, 5.14, 2.397], [6.641, 9.001, 9.732], [10.565, 3.793, 4.687], [4.707, 10.559, 8.918], [11.018, 8.348, 7.542], [8.914, 3.796, 6.961], [8.107, 8.878, 2.862], [0.077, 6.815, 0.279], [11.133, 10.404, 2.38], [2.66, 10.268, 10.058], [1.115, 0.967, 2.264], [2.859, 2.941, 10.857], [6.782, 7.469, 0.853], [7.712, 0.839, 3.141], [7.763, 1.1, 0.414]], "Si": [[0.116, 4.28, 3.696], [3.268, 2.357, 6.572], [6.307, 10.392, 8.951], [10.838, 9.01, 6.075], [10.46, 0.451, 5.93], [4.253, 3.743, 11.126], [7.992, 11.395, 11.17], [6.509, 4.035, 1.261], [1.511, 10.705, 11.138], [7.987, 5.433, 10.497], [10.29, 7.083, 11.196], [7.585, 4.123, 7.83], [8.286, 1.628, 1.839], [2.202, 1.662, 10.104]]}}, "structure_relaxed_by_dft": {"cubic_cell_side_angstrom": 11.595, "positions_angstrom": {"B": [[5.167, 3.209, 8.475], [3.569, 11.005, 9.466], [2.562, 3.423, 4.291], [6.77, 7.758, 9.19], [0.789, 1.75, 7.608], [1.62, 10.016, 5.053], [3.477, 11.153, 6.085], [7.048, 6.735, 7.156], [1.406, 2.217, 2.614], [10.496, 8.475, 8.743], [8.931, 7.036, 5.497], [3.361, 5.876, 1.021], [6.997, 8.788, 3.687], [10.335, 10.369, 10.21]], "Ge": [[11.104, 0.479, 2.753], [0.757, 6.514, 1.855], [8.94, 4.179, 5.228], [6.137, 10.622, 5.85], [5.701, 6.851, 2.13], [7.919, 8.693, 1.087], [1.151, 9.635, 2.431], [7.642, 1.479, 4.739]], "O": [[10.593, 7.442, 9.622], [8.165, 4.339, 9.307], [7.426, 10.249, 0.535], [9.895, 9.657, 9.128], [2.169, 10.731, 6.087], [3.954, 5.241, 11.555], [1.541, 4.334, 4.461], [7.485, 6.803, 9.84], [4.001, 6.869, 1.726], [7.759, 3.193, 1.871], [3.984, 3.02, 7.831], [6.257, 0.724, 5.428], [1.661, 2.26, 6.691], [7.603, 3.231, 4.603], [9.907, 7.925, 5.167], [6.998, 4.864, 11.581], [3.814, 0.827, 6.43], [4.438, 10.224, 5.788], [11.302, 5.621, 2.923], [2.592, 2.558, 3.214], [5.148, 3.676, 9.761], [2.078, 10.261, 3.784], [5.228, 3.169, 0.761], [9.415, 8.299, 0.3], [5.961, 7.876, 3.541], [8.781, 5.861, 4.804], [9.892, 1.418, 1.929], [0.365, 3.109, 2.538], [11.209, 0.696, 4.496], [6.381, 3.0, 7.845], [9.518, 11.269, 10.814], [0.611, 9.128, 5.271], [1.073, 1.917, 8.952], [6.995, 11.526, 9.823], [1.917, 9.939, 0.902], [7.046, 9.646, 4.744], [9.423, 5.721, 11.195], [2.1, 5.498, 1.397], [3.43, 0.775, 9.438], [8.986, 1.161, 5.803], [6.878, 5.393, 7.154], [11.255, 1.095, 7.177], [8.056, 7.387, 6.499], [6.842, 10.404, 7.423], [10.177, 10.477, 6.146], [1.492, 0.665, 11.18], [6.242, 7.518, 7.948], [1.178, 7.931, 2.733], [3.527, 3.266, 5.249], [0.017, 10.14, 10.649], [6.094, 5.162, 2.407], [6.691, 8.999, 9.719], [10.52, 3.739, 4.643], [4.68, 10.464, 8.91], [10.965, 8.305, 7.484], [8.909, 3.796, 6.936], [8.074, 8.832, 2.826], [0.06, 6.937, 0.332], [11.114, 10.349, 2.4], [2.606, 10.199, 10.014], [1.136, 0.934, 2.248], [2.881, 2.886, 10.871], [6.648, 7.522, 0.812], [7.688, 0.848, 3.104], [7.755, 1.18, 0.385]], "Si": [[0.109, 4.247, 3.667], [3.278, 2.344, 6.553], [6.285, 10.372, 8.935], [10.789, 8.988, 6.026], [10.436, 0.466, 5.912], [4.271, 3.704, 11.125], [7.935, 11.419, 11.137], [6.519, 4.052, 1.284], [1.475, 10.637, 11.112], [8.002, 5.42, 10.485], [10.255, 7.107, 11.168], [7.588, 4.091, 7.829], [8.286, 1.659, 1.825], [2.198, 1.635, 10.093]]}}, "run_times": ["melt and quench on the learned potential PET-MAD-S 1.6 (with VASP's single points, to correct its pressure), 6 runs (98 to 101 atoms): 5,692 to 11,571 s each on 4 vCPUs (AMD EPYC).", "r²SCAN+rVV10 relaxation in VASP, 6 runs (98 to 101 atoms): 492 to 1,719 s each on 16 vCPUs (AMD EPYC, Intel Xeon).", "r²SCAN response to a field in VASP, 4 runs (98 to 101 atoms): 1,058 to 2,258 s each on 16 vCPUs (AMD EPYC, Intel Xeon).", "r²SCAN response to a field in VASP (again, by damped steps, as the Born charges had missed their sum rule), 3 runs (98 to 101 atoms): 1,181 to 1,934 s each on 16 vCPUs (AMD EPYC, Intel Xeon).", "r²SCAN+rVV10 force constants in VASP, 4 runs (98 to 101 atoms): 1,008 to 1,991 s each on 16 vCPUs (AMD EPYC, Intel Xeon).", "r²SCAN+rVV10 elastic constants in VASP, 6 runs (98 to 101 atoms): 1,295 to 2,770 s each on 16 vCPUs (AMD EPYC).", "HSE06 levels in VASP, 4 runs (98 to 101 atoms): 172 to 244 s each on 16 vCPUs (AMD EPYC, Intel Xeon).", "r²SCAN optical spectrum in VASP, 4 runs (98 to 101 atoms): 447 to 547 s each on 16 vCPUs (AMD EPYC, Intel Xeon)."]}